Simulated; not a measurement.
{"formula": "Na2Pd3In", "space_group": "R-3m", "property": "Bader charges", "method": {"name": "r²SCAN, with Bader's analysis of the density", "program": "our DFT code", "known_error": "In our tests on over 100 crystals, our DFT code's and VASP's mean charges of an element differed by 0.01 e in the median, and by about 0.3 e at most, in perchlorates, where our DFT code's match a calculation with all the electrons."}, "notes": ["A Bader charge is not an oxidation state: in a salt it's usually smaller, and in an alloy it also counts how the atoms share the space.", "Our own script averages the atoms' charges, and gives any maximum of the density on a bond between two like atoms of a non-metal or metalloid to those atoms.", "Electrons between the atoms, as in an electride, count as an atom's unless the density has a maximum there."], "values": {"mean_charges_e": {"Na": 0.8, "Pd": -0.64, "In": 0.33}, "mean_basin_volumes_Å3": {"Na": 9.3, "Pd": 24.8, "In": 22.1}}, "structure": {"cell": {"a": 5.546, "c": 12.959}, "sites": [["Na", "6c", 0, 0, 0.3803], ["Pd", "9d", 0.5, 0, 0.5], ["In", "3a", 0, 0, 0]], "relaxed_in": "r²SCAN", "starting_structure": "a calculated one from the Alexandria database"}, "ground_state": {"method": "r²SCAN", "program": "our DFT code", "energy_above_hull_meV_per_atom": 23, "magnetic_order": "none"}, "notes_on_the_results": {"notes": ["The remaining notes are on the crystal's structure and ground state.", "The crystal lies 23 meV per atom above another structure of this formula, one from our own calculations in space group P4_332."]}, "run_times": {"this_property": ["Our DFT code, r²SCAN single point with Bader charges (6 atoms, 9×9×9 k-mesh): 22 s on 4 vCPUs (Intel Xeon)."]}}